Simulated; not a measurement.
{"fragment": "MoCp(CO)2(NO)", "formula": "MoC7H5NO3", "covered_by": "(Cp)*, 3 in the cell, or 1.8 a nm²", "abbreviations": {"Cp": "cyclopentadienyl, C5H5"}, "face": "Mo(321)", "about": "Part of a network of reactions for the thermal atomic layer deposition of Mo on itself. The slab was cut from the crystal at rev-vdW-DF2's lattice (a = 3.149 Å), and is 8.2 Å thick, with its lowest 45% of atoms held. It has narrow (110) terraces, between close-packed steps. In rev-vdW-DF2's tests of this slab with Cl, CO and an adatom, a finer k-mesh than the energies' moved an energy of adsorption by up to 0.02 eV (0.9%), a wider cell (where the site was the same) by 0.010 eV (0.5%), and more held layers by 0.007 eV (0.4%), where the percentages are of those energies' mean size.", "method": "Plane-wave PAW DFT in our DFT code. rev-vdW-DF2 made the structures and vibrations, from starts that learned potentials proposed, and r²SCAN+rVV10, optB88-vdW and RPBE are single points on those structures. optB88-vdW is close kin to rev-vdW-DF2, so their agreement shows little. RPBE has no dispersion, so it binds large fragments too weakly, to the slab and to each other. A star marks what is adsorbed. Energies are electronic, with no zero-point energy unless they say so. PET-MAD ran with D3 dispersion. The slab is Mo99, with its lowest 45 atoms held, in a cell of 1.67 nm² by 25 Å, with a dipole correction. Its k-mesh is 2×2 shifted for structures and 2×2 shifted for energies, which are extrapolated from a Gaussian smearing of 0.2 eV. Each energy had a search for lower electronic states. rev-vdW-DF2's also tested for a magnet, and the other methods have spin only where it found one. In a bond or a structure the slab's atoms are marked (s) and the layer's (l), and z is from the slab's highest atom under the layer alone. Atoms count as bonded within 1.22 times the sum of their covalent radii plus 0.1 Å, and hollows of different stacking aren't told apart. Wavenumbers are with the slab held still, so by the reduced mass the stretch of a bond to one of its atoms is too low, by up to about half where that atom is much the lighter. The layer is held still too, so the stretch of a heavy atom's bond to one of its light atoms can be several times too low. The layer's copies are spectators, and whatever the equation names is added to them. Every structure has that same count, which stay whole on the slab but are arranged anew, and its energy is taken against the layer alone, as its own search arranged it, which needn't be the lowest way. What is added can squeeze the spectators into the rest of a small cell, which can cost more than on a wide face at this coverage. Only a metal atom that is added, bare or in a complex, may bond to spectators, and not if one of its ligands is their like. Any other bond to one counts as another species, and so as another step. Whether such a layer would form, or last at a process's temperature, isn't tested here.", "the_layer_alone_in_rev-vdW-DF2": {"copies_by_their_bonds": {"C to 1 Mo; C to 2 Mo (×4)": 2, "C to 1 Mo (×4); C to 2 Mo": 1}}, "known_errors": ["Against 9 binding energies of H, O and small molecules on Ru, Rh and Ir, derived from measurements, the mean absolute error was 0.33 eV (29% of the mean size) in rev-vdW-DF2, 0.49 (43%) in r²SCAN+rVV10, 0.33 (29%) in optB88-vdW and 0.29 (25%) in RPBE. In rev-vdW-DF2, all of them were too strong. RPBE's error is mostly that of NH₃ and two alkanes, which it binds too weakly or not at all. In rev-vdW-DF2, 7 differences between them of over 0.2 eV (0.61 on average) were 25% off, and 100% had the right sign. So rev-vdW-DF2 missed our pass mark (0.2 eV and 25%, with differences under 50% off and 85% right in sign). Trends between faces are barely tested. No measured case had a halogen, a precursor or a large ligand, or was on Mo or a compound.", "In all 26 whole reactions that were checked against tabulated enthalpies (of metal halides, carbonyls and RuO₄), all four methods put the way from the gaseous precursor to the film too far uphill, by a mean 1.6 to 1.9 eV a molecule (47% to 57% of the mean size). Their spread doesn't show this error, and how it's shared among the steps is unknown.", "That check is of clean faces. Among spectators only two values were checked, water's binding among O on Ru and CO's barrier to burning among O on Rh (with 0.44 of a layer, against the measured 0.5), and the mean absolute error was 0.18 eV (20% of the mean size) in rev-vdW-DF2, 0.33 (37%) in r²SCAN+rVV10, 0.18 (21%) in optB88-vdW and 0.27 (30%) in RPBE. These are too few for a pass.", "A lower arrangement may exist. A fragment that is no step's reactant has seldom had such a start.", "Of 161 random states and tops on covered faces, a search twice as long from another seed found one lower by over 0.1 eV for 29 (18%), by 1.12 eV at most, and only a higher one for 25. It found one for 1 of the 2 that had none.", "In 14 random cases with no spin in the narrower cells, VASP's r²SCAN+rVV10 gave the saddles' heights over their two ends within 0.008 eV of this program's on average (1.0% of their mean size), and 0.04 eV at worst."], "search": "The learned potential PET-MAD relaxed 56 starts, and then 32 changes to the lowest. The starts brought the free molecule down onto the layer or into a hole in it, or took its poses from the clean face, so a lower form may lie behind a barrier. Some were set aside, as it broke up (2 starts). Another learned potential relaxed the lowest again. DFT relaxed 4 of the proposed structures.", "reaction": "MoCp(CO)2(NO)(g) → MoCp(CO)2(NO)*", "its_energy_eV": {"covered": {"rev-vdW-DF2": -5.62, "r²SCAN+rVV10": -6.37, "optB88-vdW": -5.4, "RPBE": -2.16, "range": "4.21 eV, 86% of their mean size (0.97 eV without RPBE)", "signs": "agree"}, "clean": {"rev-vdW-DF2": -6.31, "r²SCAN+rVV10": -7.08, "optB88-vdW": -6.07, "RPBE": -3.28}}, "rise_from_the_clean_face_eV": {"rev-vdW-DF2": 0.69, "r²SCAN+rVV10": 0.71, "RPBE": 1.11, "signs": "agree"}, "entrance": "PET-MAD pressed the molecule through the layer onto the slab and lifted it off in several ways, and DFT relaxed only the highest point of the lowest one or two, with the height of its centre held and springs that keep its bonds from stretching far, which can raise it. A point whose layer then moved by over 0.8 Å is passed over, so the easiest way in may be lower. It lay 4.5 Å from the slab, and at -0.29 eV against the free molecule in rev-vdW-DF2. So no clear barrier over the gas was seen, but the potential may hide one further in. The layer moved by up to 0.5 Å in that relaxation, so a point further in may lie higher.", "in_rev-vdW-DF2": {"bonded": "Mo to 5 Mo; C to 3 Mo; O to 2 Mo (×3); C to 4 Mo; N to 3 Mo", "bonded_on_the_clean_face": "Mo to 5 Mo; C to 3 Mo; O to 2 Mo (×3); C to 4 Mo; N to 3 Mo", "bonds_to_the_slab_Å": {"Mo1–Mo(s)": [2.85, 2.91, 3.03, 3.17, 3.19], "C12–Mo(s)": [2.15, 2.22, 2.32], "O13–Mo(s)": [2.15, 2.23], "C14–Mo(s)": [2.22, 2.25, 2.37, 2.38], "O15–Mo(s)": [2.18, 2.19], "N16–Mo(s)": [2.05, 2.19, 2.22], "O17–Mo(s)": [2.09, 2.44]}, "own_bonds_Å": {"Mo1–C2": 2.36, "Mo1–C4": 2.34, "C2–C4": 1.43, "Mo1–C6": 2.33, "C4–C6": 1.43, "Mo1–C8": 2.35, "C6–C8": 1.42, "Mo1–C10": 2.36, "C2–C10": 1.43, "C8–C10": 1.43, "Mo1–C12": 2.15, "C12–O13": 1.4, "Mo1–C14": 2.12, "C14–O15": 1.41, "Mo1–N16": 2.07, "N16–O17": 1.47}, "bader_charge_e": -3.51, "bader_charges_e": {"Mo1": 1.23, "C2": -0.12, "C4": -0.13, "C6": -0.12, "C8": -0.12, "C10": -0.13, "C12": -0.34, "O13": -1.07, "C14": -0.46, "O15": -1.06, "N16": -0.82, "O17": -0.72}, "work_function_eV": {"the_layer_alone": 3.62, "with_it": 3.48}, "wavenumbers_cm-1": "49 80 92 135 156 162 198 222 248 301 313 320 327 343 353 382 403 406 418 458 481 496 536 575 587 589 701 784 802 818 820 822 850 869 880 897 992 998 1042 1050 1111 1239 1348 1352 1408 1414 3129 3137 3146 3150 3157", "to_the_nearest_spectators_Å": ["O17–H(l) 2.46", "O15–H(l) 2.69", "O17–C(l) 2.90"], "structure_Å": "Mo1 0.00 0.00 1.17; C2 -0.14 -1.43 3.04; H3 -0.38 -2.48 2.93; C4 -1.09 -0.37 3.21; H5 -2.17 -0.48 3.22; C6 -0.36 0.85 3.31; H7 -0.80 1.84 3.39; C8 1.03 0.56 3.21; H9 1.84 1.28 3.20; C10 1.16 -0.85 3.03; H11 2.10 -1.39 2.93; C12 1.93 0.48 0.35; O13 3.12 0.22 1.04; C14 -1.34 -1.31 0.17; O15 -1.75 -2.49 0.83; N16 -1.09 1.68 0.61; O17 -2.02 2.48 1.41; Mo(s) 0.03 -0.90 -1.73; Mo(s) -2.03 0.58 -0.83; Mo(s) 0.60 2.03 -0.74; Mo(s) 2.44 -1.55 -0.14; Mo(s) 0.18 -2.91 -0.13; Mo(s) 2.46 0.52 -1.81; Mo(s) 4.83 -0.16 -0.19; Mo(s) -2.38 -2.21 -1.78; Mo(s) -2.22 -4.35 -0.21; Mo(s) -1.45 3.73 -0.17; Mo(s) -3.94 2.41 -0.10; H(l) -4.26 1.92 2.27; H(l) -2.42 -4.73 2.15; C(l) -3.66 4.78 0.77"}, "doubts": ["Some of these results are doubtful; see the notes after them."], "notes_on_the_results": {"doubts": ["In rev-vdW-DF2 3 of 4 starts of MoCp(CO)2(NO)* didn't stay as they were. The lowest of those became MoCpN(CO)2* + O*, 2.95 eV below the given state, which may be short-lived.", "On PET-MAD 11 of 64 starts of MoCp(CO)2(NO)* on the clean face broke up, so it may split as it lands. Its state is only the lowest that stayed whole."]}, "run_times": ["a search for a fragment's layers with the learned potential PET-MAD (189 atoms): 6,942 s on 16 vCPUs (AMD EPYC).", "anneals by molecular dynamics, and relaxations with a learned potential, and not DFT (129 atoms): 123 s on one shared H100.", "relaxations with a learned potential, and not DFT, 2 runs (129 to 146 atoms): 2 to 3 s each on one shared H100.", "rev-vdW-DF2 relaxation of a slab in our DFT code, 8 runs (129 to 146 atoms): 356 to 905 s each on 16 vCPUs (AMD EPYC).", "rev-vdW-DF2 single point on a slab in our DFT code, with a search for lower electronic states, 7 runs (129 to 146 atoms): 111 to 1,028 s each on 16 vCPUs (AMD EPYC, Intel Xeon).", "a search for a fragment's poses with the learned potential PET-MAD (116 atoms): 891 s on 16 vCPUs (AMD EPYC).", "a search for a fragment's poses among spectators with the learned potential PET-MAD, 2 runs (146 atoms): 1,697 to 1,947 s each on 16 vCPUs (AMD EPYC, Intel Xeon).", "r²SCAN+rVV10 single point on a slab in our DFT code, with a search for lower electronic states, 4 runs (129 to 146 atoms): 297 to 1,280 s each on 16 vCPUs (AMD EPYC, Intel Xeon).", "optB88-vdW single point on a slab in our DFT code, with a search for lower electronic states, 4 runs (129 to 146 atoms): 64 to 125 s each on 16 vCPUs (AMD EPYC).", "RPBE single point on a slab in our DFT code, with a search for lower electronic states, 4 runs (129 to 146 atoms): 58 to 90 s each on 16 vCPUs (AMD EPYC, Intel Xeon).", "rev-vdW-DF2 force constants of an adsorbate by finite differences in our DFT code, 3 runs (146 atoms): 931 to 4,610 s each on 16 vCPUs (AMD EPYC, Intel Xeon).", "rev-vdW-DF2 relaxation with a molecule's height held in our DFT code, with the learned potential PET-MAD choosing the steps, 2 runs (146 atoms): 460 to 764 s each on 16 vCPUs (AMD EPYC, Intel Xeon)."]}